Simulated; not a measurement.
{"formula": "Sr3V5S11", "space_group": "C2/c", "property": "Bader charges", "method": {"name": "r²SCAN, with Bader's analysis of the density", "program": "our DFT code", "known_error": "In our tests on over 100 crystals, our DFT code's and VASP's mean charges of an element differed by 0.01 e in the median, and by about 0.3 e at most, in perchlorates, where our DFT code's match a calculation with all the electrons."}, "notes": ["Sites are numbered by element in the order of the structure's list, and are given only where an element's atoms differ by 0.05 e or more.", "A Bader charge is not an oxidation state: in a salt it's usually smaller, and in an alloy it also counts how the atoms share the space.", "Our own script averages the atoms' charges, and gives any maximum of the density on a bond between two like atoms of a non-metal or metalloid to those atoms.", "The remaining notes are on the crystal's structure and ground state.", "r²SCAN can choose the wrong magnetic order, or give one to a crystal that really has none."], "caution": "The crystal's structure or ground state is in some doubt; see the notes after the results.", "structure": {"cell": {"a": 8.781, "b": 15.406, "c": 23.147, "beta": 99.35}, "sites": [["Sr", "8f", 0.0715, 0.1808, 0.6779], ["Sr", "8f", 0.1698, 0.4803, 0.678], ["Sr", "8f", 0.1702, 0.1264, 0.1783], ["V", "4c", 0.25, 0.25, 0], ["V", "4e", 0, 0.3204, 0.25], ["V", "8f", 0.0311, 0.0984, 0.4983], ["V", "8f", 0.0524, 0.3239, 0.3742], ["V", "8f", 0.1017, 0.3292, 0.5076], ["V", "8f", 0.1859, 0.4457, 0.9973], ["S", "4e", 0, 0.6534, 0.25], ["S", "4e", 0, 0.9902, 0.25], ["S", "8f", 0.0105, 0.4424, 0.4424], ["S", "8f", 0.0546, 0.2266, 0.058], ["S", "8f", 0.0803, 0.3402, 0.9289], ["S", "8f", 0.1357, 0.0128, 0.0649], ["S", "8f", 0.1358, 0.2121, 0.3136], ["S", "8f", 0.14, 0.4295, 0.3126], ["S", "8f", 0.1483, 0.1342, 0.9372], ["S", "8f", 0.1961, 0.3238, 0.1856], ["S", "8f", 0.2084, 0.1995, 0.5573], ["S", "8f", 0.2262, 0.0718, 0.4391]], "relaxed_in": "r²SCAN", "starting_structure": "a calculated one from the Alexandria database"}, "values": {"mean_charges_e": {"Sr": 1.58, "V": 1.52, "S": -1.12}, "charges_of_unlike_sites_e": {"V1": 1.5, "V2": 1.54, "V3": 1.53, "V4": 1.49, "V5": 1.54, "V6": 1.52, "S1": -1.49, "S2": -1.48, "S3": -1.05, "S4": -1.09, "S5": -1.06, "S6": -1.01, "S7": -1.18, "S8": -1.17, "S9": -1.01, "S10": -1.19, "S11": -1.06, "S12": -1.02}, "mean_basin_volumes_Å3": {"Sr": 19.7, "V": 9.2, "S": 25.6}}, "ground_state": {"method": "r²SCAN", "program": "our DFT code", "energy_above_hull_meV_per_atom": 34, "magnetic_order": "ferrimagnetic", "kind_of_order_is_decided_in_this_method": false}, "notes_on_the_results": {"notes": ["The remaining notes are on the crystal's structure and ground state.", "The magnetic order is undecided, since the lowest states are too close to rank with confidence.", "A non-collinear magnetic order, of which none was calculated, is likely to be lower.", "Calculated moments can open a gap as narrow as this crystal's in one that is really a metal, as r²SCAN's do in TaSe₂, though a real gap may also be wider."]}, "run_times": {"this_property": ["Our DFT code, r²SCAN single point with Bader charges (76 atoms, 72 k-points, spin-polarised): 12 min on 16 vCPUs (AMD EPYC)."]}}